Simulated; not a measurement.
{"formula": "NaIn2AlF6", "space_group": "Fm-3m", "property": "spin–orbit splittings at the band edges", "method": {"name": "r²SCAN with spin–orbit coupling", "program": "dft", "known_error": "In our tests on 11 semiconductors with no atom heavier than tellurium, r²SCAN's split-off energies were typically 5% under the measured ones (in Carrier and Wei, arXiv:cond-mat/0403409), while its gaps are usually too narrow, and its spin splittings have had only one test against measurement (Sakano et al., arXiv:1205.3005)."}, "notes": ["The bands, and so the gap, were made self-consistent with spin–orbit coupling, with no atom moved.", "The crystal has an inversion, which with time reversal keeps every level twofold, so no band's spins are split.", "The remaining notes are on the crystal's structure and ground state.", "The gap of a halide in r²SCAN is typically 25 to 35% too narrow, by our tests."], "values": {"r²SCAN_gap_without_the_coupling_eV": 3.55, "r²SCAN_gap_with_the_coupling_eV": 3.52, "valence_top_at": "X", "conduction_bottom_at": "X", "valence_spin_splitting_meV": 0, "valence_spin_splitting_coefficient_α_eV_Å": 0, "conduction_spin_splitting_meV": 0, "conduction_spin_splitting_coefficient_α_eV_Å": 0}, "structure": {"cell": {"a": 8.3}, "sites": [["Na", "4a", 0, 0, 0], ["In", "8c", 0.25, 0.25, 0.25], ["Al", "4b", 0.5, 0.5, 0.5], ["F", "24e", 0.2801, 0, 0]], "relaxed_in": "r²SCAN", "starting_structure": "a calculated one from the Alexandria database"}, "ground_state": {"method": "r²SCAN", "program": "dft", "energy_above_hull_meV_per_atom": 49, "magnetic_order": "none"}, "notes_on_the_results": {"notes": ["Without the coupling, neither edge is a threefold level that lies clear of the other bands, so no split-off energy is given."]}, "run_times": {"this_property": ["r²SCAN+SOC single point with band energies (10 atoms, 4×4×4 k-mesh, with a search for the band edges over many further k-points): 6 s on 16 vCPUs (Intel Xeon)."]}}